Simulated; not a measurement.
{"formula": "Zr2SnC", "space_group": "P6_3/mmc", "property": "the elastic constants, and the bulk, shear and Young's moduli", "method": {"name": "small strains, starting from the crystal as relaxed in PBEsol", "program": "our DFT code", "run_in": "PBEsol", "as_run": ["Our DFT code strained the relaxed crystal, in PBEsol."], "in_general": "The cell is strained slightly along each independent direction, its atoms are relaxed, and the elastic constants are read from the stresses, in the ground state's own method and magnetic order. The moduli are Hill's means for a dense polycrystal at 0 K. They say how a perfect crystal gives at first, and nothing of when it yields or breaks. Our DFT code, VASP or ABINIT gives the forces and stresses, and our own scripts fit the constants to them. Outside our DFT code they also relax the atoms, and they correct VASP's stress for its cutoff."}, "notes": ["Our DFT code strained the relaxed crystal, in PBEsol."], "structure": {"cell": {"a": 3.335, "c": 14.605}, "sites": [["Zr", "4f", "1/3", "2/3", 0.5852], ["Sn", "2c", "1/3", "2/3", 0.25], ["C", "2a", 0, 0, 0]], "relaxed_in": "PBEsol", "starting_structure": "a calculated one from the Materials Project"}, "values": {"bulk_modulus_in_GPa": 140, "shear_modulus_in_GPa": 87, "Young's_modulus_in_GPa": 216}, "notes_on_the_results": {"notes": ["Elastic constants in GPa (atoms relaxed under strains of about 2%, x along a and y in the plane of a and b): C₁₁ = 243, C₁₂ = 68.2, C₁₃ = 98.5, C₃₃ = 245, C₄₄ = 98.1.", "A polycrystal, by Hill's mean: bulk modulus 140 GPa, shear modulus 87.0 GPa, Young's modulus 216 GPa, Poisson's ratio 0.24."]}, "run_times": {"this_calculation": ["Our DFT code, PBEsol relaxation in a fixed cell for the elastic constants, 4 runs (8 atoms, 2,000 k-points): from 16 s (4 steps) to 66 s (5 steps) on 16 vCPUs (Intel Xeon), summing to 2.6 min."]}}